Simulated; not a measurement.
{"step": "CH3C* → CH3* + C*", "face": "HfSi(210)", "about": "Part of a network of reactions for the thermal atomic layer deposition of HfSi on itself. The slab was cut from the crystal at rev-vdW-DF2's lattice (a = 6.878, b = 3.778, c = 5.234 Å), and is 6.0 Å thick, with its lowest 42% of atoms held and Si outermost. In rev-vdW-DF2 it had the lowest surface energy of 39 endings of 9 low-index faces that aren't polar, each in its smallest cell, at chemical potentials midway between those of the film's equilibria with its two neighbouring solids. In rev-vdW-DF2's tests of this slab with Cl, CO and an adatom, a finer k-mesh than the energies' moved an energy of adsorption by up to 0.004 eV (0.2%), a wider cell (where the site was the same) by 0.009 eV (0.5%), and more held layers by 0.07 eV (4.1%), where the percentages are of those energies' mean size.", "method": "Plane-wave PAW DFT in our DFT code. rev-vdW-DF2 made the structures and vibrations, from starts that learned potentials proposed, and r²SCAN+rVV10, optB88-vdW and RPBE are single points on those structures. optB88-vdW is close kin to rev-vdW-DF2, so their agreement shows little, and RPBE has no dispersion, so it binds large fragments too weakly. A star marks what is adsorbed. Each fragment is alone in its cell on a clean face, where a film that grows is crowded and rough. Energies are electronic, with no zero-point energy unless they say so. The slab is Hf24Si24, with its lowest 20 atoms held, in a cell of 1.07 nm² by 22.5 Å, with a dipole correction. Its k-mesh is 2×2 shifted for structures and 3×3 for energies, which are extrapolated from a Gaussian smearing of 0.2 eV. Each energy had a search for lower electronic states. rev-vdW-DF2's also tested for a magnet, and the other methods have spin only where it found one. Wavenumbers are with the slab held still, so by the reduced mass the stretch of a bond to one of its atoms is too low, by up to about half where that atom is much the lighter. Reactants and products are each at their lowest found, and apart, from runs that aren't among those timed here. Atoms count as bonded within 1.22 times the sum of their covalent radii plus 0.1 Å, and hollows of different stacking aren't told apart.", "search": "The learned potential PET-MAD began 18 scans and 40 guesses with the bonds half made, and refined the lowest, which it also tried at 24 other places. Another learned potential climbed from 32 copies of the lowest tops. DFT tried 4 of the lowest paths, and a lower one may exist. Moves between sites and conformers are taken to be faster than the step. One calculator jumped between all these structures, which is the likely cause of any warning on its trajectory's energy.", "known_errors": ["Against 15 barriers of small molecules on Ru, Rh, Ir and NiAl, derived from measurements (three are those of functionals that match molecular beams, one of them RPBE), the mean absolute error was 0.41 eV (46% of the mean size) in rev-vdW-DF2, 0.50 (55%) in r²SCAN+rVV10, 0.35 (39%) in optB88-vdW and 0.16 (18%) in RPBE. On average rev-vdW-DF2 put the 7 from the gas 0.56 eV (77%) too low, the 5 splittings on the surface 0.29 eV (31%) too low and the 3 recombinations 0.28 eV (22%) too high. In rev-vdW-DF2, 29 differences between them of over 0.2 eV (0.87 on average) were 58% off, and 86% had the right sign. So rev-vdW-DF2 missed our pass mark (0.2 eV and 25%, with differences under 50% off and 85% right in sign). RPBE met it. Trends between faces are barely tested. No measured case had a halogen, a precursor or a large ligand, or was on Mo or a silicide.", "A random 162 steps were searched again on PET-MAD alone, about three times as hard and from another seed. In rev-vdW-DF2 its top was over 0.1 eV lower (about 14% of a typical barrier) in 24, and that much higher in 11. Only 10 of the lower ones were converged saddles that lead to the products, and those were at most 0.5 eV lower.", "As a test of the program alone, VASP made r²SCAN+rVV10 single points on the same structures for 1099 steps of smaller fragments without spin. Its barriers differed from our DFT code's by a mean 0.004 eV (0.6% of their mean size), and by at most 0.03."], "outcome": "The top is a saddle that was converged on DFT's forces, with a negative curvature along its mode. DFT relaxations from its two sides gave the structures before and after it. Those could stop at 0.05 eV/Å, so either may be a shelf and no true minimum.", "top_above_the_reactants_eV": {"rev-vdW-DF2": 2.0, "r²SCAN+rVV10": 2.12, "optB88-vdW": 1.93, "RPBE": 2.01, "range": "0.19 eV, 9% of their mean size (0.19 eV without RPBE)"}, "reaction_energy_eV": {"rev-vdW-DF2": 0.94, "r²SCAN+rVV10": 1.05, "optB88-vdW": 0.91, "RPBE": 1.19, "range": "0.28 eV, 27% of their mean size (0.14 eV without RPBE)", "signs": "agree"}, "rates": {"about": "By transition-state theory, at kT/h over the highest in free energy of the top and the two sides, with no tunnelling, diffusion or count of equivalent paths. Where two fragments meet, a constant is per site, and is to be multiplied by both coverages. The adsorbate's atoms vibrate harmonically on a rigid slab, with imaginary modes and those under 50 cm⁻¹ raised to that, which understates the entropy of what is loosely bound.", "°C": [200, 300, 400], "forward": {"rev-vdW-DF2_zero_point_change_to_the_top_eV": -0.09, "rev-vdW-DF2_prefactor_over_the_top_at_300_°C_per_s": "1.6e+13", "log10_rate_constant_per_s": {"rev-vdW-DF2": [-7.2, -3.6, -1.0], "r²SCAN+rVV10": [-8.5, -4.7, -1.9], "optB88-vdW": [-6.4, -2.9, -0.5], "RPBE": [-7.3, -3.7, -1.1], "range": [2.1, 1.8, 1.4], "range_without_RPBE": [2.1, 1.8, 1.4]}}, "backward": {"rev-vdW-DF2_zero_point_change_to_the_top_eV": -0.03, "rev-vdW-DF2_prefactor_over_the_top_at_300_°C_per_s": "2.1e+13", "log10_rate_constant_per_s": {"rev-vdW-DF2": [2.2, 4.2, 5.6], "r²SCAN+rVV10": [2.1, 4.2, 5.6], "optB88-vdW": [2.7, 4.6, 6.0], "RPBE": [4.8, 6.4, 7.5], "range": [2.7, 2.2, 1.9], "range_without_RPBE": [0.6, 0.4, 0.4]}}}, "in_rev-vdW-DF2": {"apart": {"CH3C*": "C to 2 Hf and 1 Si; C to 1 Hf", "CH3*": "C to 2 Hf and 1 Si; H to 1 Hf (×2)", "C*": "C to 4 Hf and 1 Si"}, "along_the_path": {"before": {"eV_against_the_top_on_the_structures_mesh": -1.96, "parting_C1–C2_Å": 1.5, "bonded": "C to 2 Hf and 1 Si; C to 1 Hf; H to 1 Hf"}, "top": {"eV_against_the_top_on_the_structures_mesh": 0.0, "parting_C1–C2_Å": 2.44, "bonded": "C to 2 Hf and 1 Si; C to 1 Hf"}, "after": {"eV_against_the_top_on_the_structures_mesh": -0.35, "parting_C1–C2_Å": 3.13, "bonded": "C to 2 Hf and 1 Si; C to 1 Hf"}}, "at_the_top": {"bonds_to_the_slab_Å": {"C1–Si(s)": [1.82], "C1–Hf(s)": [2.1, 2.12], "C2–Hf(s)": [2.38]}, "own_bonds_Å": {"C2–H3": 1.1, "C2–H4": 1.09, "C2–H5": 1.1}, "bader_charge_e": -1.96, "bader_charges_e": {"C1": -1.65, "C2": -0.34, "H3": 0.01, "H4": 0.02, "H5": 0.01}, "work_function_eV": {"clean": 4.4, "with_it": 4.59}, "d_band_centre_of_the_bonded_atoms_when_clean_eV": 1.42, "largest_move_of_a_slab_atom_Å": 0.28, "wavenumbers_cm-1": "258i 93 156 326 343 456 509 632 644 1042 1341 1397 2916 3015 3061", "structure_Å": "C1 0.00 0.00 0.56; C2 -1.85 0.09 2.15; H3 -2.46 0.97 2.39; H4 -0.94 0.10 2.76; H5 -2.41 -0.84 2.34; Hf(s) 1.06 -1.24 -0.80; Hf(s) -1.93 0.18 -0.23; Si(s) 0.38 1.72 0.08"}}, "notes_on_the_results": {"doubts": ["C* moves an atom of the slab by 0.99 Å, so it doesn't simply lie on the face as that was cut."]}, "run_times": ["a search for a fragment's poses with the learned potential PET-MAD (53 atoms): 99 s on 16 vCPUs (AMD EPYC).", "a search for a step's saddles with the learned potential PET-MAD (53 atoms): 756 s on 16 vCPUs (AMD EPYC).", "rev-vdW-DF2 search for a saddle and its ends in our DFT code, with the learned potential PET-MAD choosing the steps, 2 runs (53 atoms): 732 to 1,194 s each on 16 vCPUs (Intel Xeon).", "rev-vdW-DF2 relaxation of a slab in our DFT code (48 atoms): 69 s on 16 vCPUs (Intel Xeon).", "rev-vdW-DF2 single point on a slab in our DFT code, with a search for lower electronic states, 3 runs (48 to 53 atoms): 25 to 248 s each on 16 vCPUs (Intel Xeon).", "r²SCAN+rVV10 single point on a slab in our DFT code, with a search for lower electronic states, 2 runs (48 to 53 atoms): 90 to 172 s each on 16 vCPUs (AMD EPYC, Intel Xeon).", "optB88-vdW single point on a slab in our DFT code, with a search for lower electronic states, 2 runs (48 to 53 atoms): 50 to 81 s each on 16 vCPUs (AMD EPYC, Intel Xeon).", "RPBE single point on a slab in our DFT code, with a search for lower electronic states, 2 runs (48 to 53 atoms): 24 to 38 s each on 16 vCPUs (AMD EPYC, Intel Xeon).", "searches for saddles and their ends with a learned potential, and not DFT (53 atoms): 29 s on one shared H100.", "rev-vdW-DF2 force constants of an adsorbate by finite differences in our DFT code (53 atoms): 610 s on 16 vCPUs (Intel Xeon)."]}